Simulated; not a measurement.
{"material": "Lu₅Si₃ on 4H-SiC(000-1)", "family": "contacts to silicon carbide", "design": {"semiconductor": "4H-SiC", "face": "(000-1)", "contact": "Lu5Si3"}, "name": "Lu₅Si₃ on 4H-SiC(000-1)", "semiconductor": "4H-SiC", "semiconductor_face": "(000-1)", "contact": "Lu5Si3", "contact_structure": "relaxed from COD 7222809", "contact_space_group": "P6_3/mcm", "spin": "none, so any magnetic order is left out", "terminating_element": null, "segregated_element": null, "method": "Periodic cells of alternating semiconductor and contact, each with two interfaces and its own orientation of the contact, which takes the strain. The learned potential PET-MAD chose each cell's endings and arrangement. Our DFT code then relaxed all but the semiconductor's middle in r²SCAN (PAW, 480 eV). A barrier joins r²SCAN's Fermi level to the bulk's HSE06 band edges through the electrostatic potential in that middle, with spin–orbit coupling in the valence edge. It is the named face's, and the interface energy is the mean of that face's and the opposite one's. The interface energy is against the bulk semiconductor and the strained contact, whose strain energy is the learned potential's, at the chemical potentials given, which are in the middle of any range that is left free, and against the pure element for any added atoms. That with no reservoir has each cell at the potentials that favour it least, of those that the two crystals allow. A relaxation has settled once its forces are under 0.12 eV/Å and the next step promises under 0.03 eV, or once they are under 0.35 eV/Å and two steps have gained under 0.03 eV.", "check_against_measurements": {"summary": "This method failed its comparison with measurements on such contacts. Against 8 published barriers of cleanly laid or reacted contacts on bare 6H-SiC, it was 0.39 eV off (root mean square), and 0.18 eV too high on average. Seven more, on oxygen-covered 3C-SiC, were 0.71 eV too low. Over all 15, the difference between two contacts was 0.51 eV off, which is worse than the 0.41 eV of predicting none, and had the right sign in only 12 of 23 pairs that differ by 0.2 eV or more. Most compounds, and interface energies, are unchecked. The calculated gaps are 0.11 to 0.14 eV under the measured ones in Hara's thesis (Kyoto University). So these values are this method's, and aren't known to be a real contact's.", "properties": {}}, "known_limit": "Where our DFT code holds a lanthanide's 4f shell in the core, it uses pslibrary's PAW files with an added f projector. That projector was set by agreement with VASP, so a repeat in VASP isn't wholly independent.", "notes": ["with one cell, the barrier is that of the arrangement found, and another search could give a different one", "on this polar face the barrier is rough, as the potential's slope in the semiconductor's middle is followed in a straight line to the face", "the 4f electrons of Lu are held in the core, as for a trivalent atom", "every interface is clean and at 0 K; the search lets the outer 3 to 4 Å of each crystal mix, which for a reactive metal can take up most or all of the contact, as that may be only 11 Å thick", "the search is short and can miss the lowest arrangement, and the barriers have no image lowering or band bending", "the k-mesh is shifted to leave out the zone's centre, so states at a band's very edge aren't sampled; a negative barrier means that the Fermi level lies in the band, and its size is rough", "VASP supplied the band edges' small steps from the k-mesh to the true extrema, and the spin–orbit shift", "the search could add or remove outer atoms, so the element that meets the contact needn't be the one that usually ends this face"], "electron_barrier_eV": 0.85, "hole_barrier_eV": 2.29, "hse06_band_gap_eV": 3.14, "interface_energy_J_per_m2": 1.77, "interface_energy_with_no_reservoir_J_per_m2": 1.83, "values_are": "means over the cells", "cells_without_a_result": 0, "barrier_standard_error_eV": 0.27, "barrier_standard_error_is": "from the 0.27 eV by which such a contact's cells usually scatter", "chemical_potentials_against_the_elements_eV": {"Si": -0.36, "C": -0.36, "Lu": -1.06}, "cells": [{"contact_face": "(0001)", "contact_strains_percent": [-0.7, -0.7], "area_angstrom2": 57.4, "formula": "C63Lu23Si78", "electron_barrier_eV": 0.85, "hole_barrier_eV": 2.29, "interface_energy_J_per_m2": 1.77, "rough_electron_barrier_at_the_opposite_face_eV": 1.45, "k_mesh": [4, 4, 1], "largest_force_eV_per_angstrom": 0.031, "relaxation_settled": true, "thickest_mixed_layer_angstrom": 0.0, "contact_atoms": 38, "contact_atoms_over_3.6_angstrom_from_the_semiconductors": 26, "structure_from_the_learned_potential": {"lattice_angstrom": [[6.152, 5.327, 0.0], [-7.689, 2.664, 0.0], [-1.336, 0.807, 37.424]], "species": ["Lu", "Si", "Lu", "Si", "Lu", "Si", "Lu", "Lu", "Lu", "Lu", "Lu", "Si", "Si", "Si", "Si", "Si", "Si", "Si", "Si", "Si", "Si", "C", "C", "C", "C", "C", "C", "C", "Si", "Si", "Si", "Si", "Si", "Si", "Si", "C", "C", "C", "C", "C", "C", "C", "Si", "Si", "Si", "Si", "Si", "Si", "Si", "C", "C", "C", "C", "C", "C", "C", "Si", "Si", "Si", "Si", "Si", "Si", "Si", "C", "C", "C", "C", "C", "C", "C", "Si", "Si", "Si", "Si", "Si", "Si", "Si", "C", "C", "C", "C", "C", "C", "C", "Si", "Si", "Si", "Si", "Si", "Si", "Si", "C", "C", "C", "C", "C", "C", "C", "Si", "Si", "Si", "Si", "Si", "Si", "Si", "C", "C", "C", "C", "C", "C", "C", "Si", "Si", "Si", "Si", "Si", "Si", "Si", "C", "C", "C", "C", "C", "C", "C", "Si", "Si", "Si", "Si", "Si", "Si", "Si", "C", "C", "C", "C", "C", "C", "C", "Lu", "Lu", "Lu", "Lu", "Lu", "Si", "Si", "Si", "Lu", "Lu", "Lu", "Lu", "Lu", "Si", "Si", "Si", "Si", "Lu", "Lu", "Lu", "Si", "Si", "Lu", "Lu"], "cartesian_positions_angstrom": [[-1.495, 4.01, -15.477], [-3.017, 6.363, -15.481], [-0.365, 7.32, -15.483], [0.65, 2.195, -15.484], [1.916, 4.691, -15.556], [-3.722, 2.13, -15.477], [-1.527, 0.892, -13.929], [-4.603, 4.451, -13.668], [0.335, 3.412, -12.688], [-1.823, 6.022, -12.681], [1.514, 6.568, -12.687], [-2.358, 3.209, -12.678], [-6.797, 3.119, -12.672], [3.035, 4.352, -12.676], [0.0, 5.334, -10.47], [-1.604, 2.689, -10.416], [0.054, 0.06, -10.414], [3.089, 5.26, -10.414], [-4.604, 2.75, -10.35], [1.607, 2.623, -10.342], [-3.147, 5.296, -10.346], [-1.558, 6.229, -9.853], [1.548, 6.235, -9.851], [0.009, 3.541, -9.85], [-1.543, 0.891, -9.816], [-3.079, 3.563, -9.658], [-6.136, 3.556, -9.658], [3.074, 3.546, -9.655], [-1.543, 6.215, -7.908], [0.007, 3.552, -7.907], [1.546, 6.226, -7.908], [-1.531, 0.892, -7.891], [-3.079, 3.557, -7.814], [-6.145, 3.553, -7.813], [3.079, 3.548, -7.811], [-1.522, 4.449, -7.268], [0.002, 7.084, -7.272], [1.527, 4.453, -7.269], [-3.075, 1.764, -7.255], [-0.004, 1.793, -7.254], [4.63, 4.446, -7.257], [-4.614, 4.44, -7.2], [-0.004, 1.784, -5.348], [1.527, 4.446, -5.355], [-4.613, 4.444, -5.324], [4.628, 4.441, -5.35], [-3.077, 1.768, -5.347], [-1.53, 4.445, -5.356], [-0.0, 7.097, -5.359], [-6.153, 3.552, -4.72], [3.075, 3.563, -4.723], [-3.072, 3.551, -4.721], [-1.532, 6.214, -4.724], [-1.536, 0.887, -4.72], [-0.001, 3.554, -4.724], [1.534, 6.216, -4.726], [-6.152, 3.552, -2.832], [3.076, 3.552, -2.832], [-3.076, 3.552, -2.832], [-1.538, 6.215, -2.832], [-1.538, 0.888, -2.832], [0.0, 3.552, -2.832], [1.538, 6.215, -2.832], [-4.614, 2.664, -2.209], [-3.076, 5.327, -2.209], [-1.538, 2.664, -2.209], [0.0, 5.327, -2.209], [0.0, 0.0, -2.209], [1.538, 2.664, -2.209], [3.076, 5.327, -2.209], [-4.614, 2.664, -0.315], [-3.076, 5.327, -0.315], [-1.538, 2.664, -0.315], [0.0, 5.327, -0.315], [0.0, 0.0, -0.315], [1.538, 2.664, -0.315], [3.076, 5.327, -0.315], [-6.152, 3.552, 0.315], [3.076, 3.552, 0.315], [-3.076, 3.552, 0.315], [-1.538, 6.215, 0.315], [-1.538, 0.888, 0.315], [0.0, 3.552, 0.315], [1.538, 6.215, 0.315], [-6.152, 3.552, 2.203], [3.076, 3.552, 2.203], [-3.076, 3.552, 2.203], [-1.538, 6.215, 2.203], [-1.538, 0.888, 2.203], [0.0, 3.552, 2.203], [1.538, 6.215, 2.203], [0.0, 1.776, 2.826], [1.538, 4.44, 2.826], [-4.614, 4.44, 2.826], [4.614, 4.44, 2.826], [-3.076, 1.776, 2.826], [-1.538, 4.44, 2.826], [0.0, 7.103, 2.826], [-0.001, 1.774, 4.716], [1.54, 4.439, 4.716], [-4.612, 4.439, 4.716], [4.618, 4.439, 4.716], [-3.074, 1.776, 4.715], [-1.542, 4.438, 4.716], [0.003, 7.098, 4.717], [-6.152, 3.548, 5.346], [3.08, 3.552, 5.348], [-3.078, 3.549, 5.357], [-1.537, 6.212, 5.354], [-1.541, 0.886, 5.355], [-0.003, 3.553, 5.347], [1.542, 6.214, 5.354], [3.078, 3.551, 7.23], [-6.15, 3.548, 7.23], [-0.001, 3.546, 7.229], [1.545, 6.22, 7.235], [-3.068, 3.542, 7.239], [-1.548, 0.882, 7.235], [-1.539, 6.213, 7.24], [1.541, 2.664, 7.834], [-3.077, 5.319, 7.869], [0.006, 5.329, 7.858], [-1.529, 2.649, 7.872], [-0.008, 0.001, 7.859], [3.065, 5.32, 7.88], [-4.61, 2.669, 7.867], [1.543, 2.662, 9.707], [-0.04, 0.05, 9.734], [-3.115, 5.286, 9.752], [0.069, 5.319, 9.73], [-1.502, 2.584, 9.765], [3.011, 5.32, 9.781], [-4.562, 2.724, 9.756], [-1.546, 6.219, 10.388], [-6.158, 3.595, 10.39], [0.047, 3.534, 10.4], [3.045, 3.522, 10.443], [-1.594, 0.841, 10.463], [-3.012, 3.513, 10.442], [1.541, 6.278, 10.454], [4.527, 4.356, 12.118], [-1.429, 4.399, 11.94], [-0.033, 7.245, 11.928], [-3.073, 1.716, 12.503], [1.603, 2.756, 12.542], [-0.861, 2.913, 13.982], [3.004, 4.666, 14.454], [-5.084, 3.086, 13.968], [-0.028, 0.477, 15.084], [0.352, 5.573, 14.997], [-2.971, 4.548, 15.075], [1.959, 2.872, 17.053], [-2.848, 1.406, 17.048], [-0.725, 3.102, 16.253], [-5.082, 2.894, 16.25], [4.35, 4.218, 16.362], [-0.4, 1.343, 18.944], [-5.975, 2.15, 18.792], [-0.956, 4.172, 18.826], [4.501, 4.126, 19.112], [1.718, 5.098, 18.942], [-3.788, 4.024, 18.919], [1.743, 2.569, 20.418], [-2.865, 1.742, 20.363]]}, "structure_relaxed_in_r2scan": {"lattice_angstrom": [[6.152, 5.327, 0.0], [-7.689, 2.664, 0.0], [-1.307, 0.807, 37.495]], "species": ["Lu", "Si", "Lu", "Si", "Lu", "Si", "Lu", "Lu", "Lu", "Lu", "Lu", "Si", "Si", "Si", "Si", "Si", "Si", "Si", "Si", "Si", "Si", "C", "C", "C", "C", "C", "C", "C", "Si", "Si", "Si", "Si", "Si", "Si", "Si", "C", "C", "C", "C", "C", "C", "C", "Si", "Si", "Si", "Si", "Si", "Si", "Si", "C", "C", "C", "C", "C", "C", "C", "Si", "Si", "Si", "Si", "Si", "Si", "Si", "C", "C", "C", "C", "C", "C", "C", "Si", "Si", "Si", "Si", "Si", "Si", "Si", "C", "C", "C", "C", "C", "C", "C", "Si", "Si", "Si", "Si", "Si", "Si", "Si", "C", "C", "C", "C", "C", "C", "C", "Si", "Si", "Si", "Si", "Si", "Si", "Si", "C", "C", "C", "C", "C", "C", "C", "Si", "Si", "Si", "Si", "Si", "Si", "Si", "C", "C", "C", "C", "C", "C", "C", "Si", "Si", "Si", "Si", "Si", "Si", "Si", "C", "C", "C", "C", "C", "C", "C", "Lu", "Lu", "Lu", "Lu", "Lu", "Si", "Si", "Si", "Lu", "Lu", "Lu", "Lu", "Lu", "Si", "Si", "Si", "Si", "Lu", "Lu", "Lu", "Si", "Si", "Lu", "Lu"], "cartesian_positions_angstrom": [[-1.526, 4.005, -15.46], [-3.034, 6.384, -15.606], [-0.372, 7.328, -15.458], [0.629, 2.198, -15.555], [1.907, 4.683, -15.543], [-3.733, 2.112, -15.571], [-1.55, 0.872, -14.052], [-4.605, 4.45, -13.252], [0.351, 3.404, -12.681], [-1.855, 5.992, -12.654], [1.481, 6.6, -12.693], [-2.295, 3.115, -12.7], [-6.912, 3.102, -12.69], [3.042, 4.448, -12.677], [0.001, 5.329, -10.473], [-1.606, 2.693, -10.4], [0.055, 0.043, -10.396], [3.08, 5.258, -10.396], [-4.608, 2.794, -10.396], [1.647, 2.593, -10.391], [-3.2, 5.26, -10.394], [-1.574, 6.207, -9.865], [1.546, 6.249, -9.857], [0.022, 3.527, -9.865], [-1.541, 0.889, -9.824], [-3.076, 3.555, -9.645], [-6.148, 3.547, -9.647], [3.067, 3.549, -9.646], [-1.551, 6.208, -7.922], [0.011, 3.544, -7.92], [1.537, 6.229, -7.918], [-1.539, 0.888, -7.897], [-3.078, 3.55, -7.815], [-6.15, 3.552, -7.815], [3.075, 3.55, -7.815], [-1.522, 4.443, -7.264], [-0.007, 7.087, -7.262], [1.525, 4.452, -7.263], [-3.078, 1.761, -7.246], [-0.012, 1.784, -7.248], [4.626, 4.445, -7.248], [-4.614, 4.44, -7.192], [-0.007, 1.783, -5.355], [1.529, 4.446, -5.361], [-4.614, 4.44, -5.328], [4.622, 4.443, -5.354], [-3.078, 1.766, -5.354], [-1.529, 4.443, -5.362], [-0.003, 7.093, -5.361], [-6.158, 3.547, -4.719], [3.074, 3.56, -4.719], [-3.069, 3.548, -4.719], [-1.538, 6.213, -4.718], [-1.538, 0.888, -4.717], [0.001, 3.554, -4.718], [1.534, 6.216, -4.718], [-6.152, 3.552, -2.832], [3.076, 3.552, -2.832], [-3.076, 3.552, -2.832], [-1.538, 6.215, -2.832], [-1.538, 0.888, -2.832], [0.0, 3.552, -2.832], [1.538, 6.215, -2.832], [-4.614, 2.664, -2.209], [-3.076, 5.327, -2.209], [-1.538, 2.664, -2.209], [0.0, 5.327, -2.209], [0.0, 0.0, -2.209], [1.538, 2.664, -2.209], [3.076, 5.327, -2.209], [-4.614, 2.664, -0.315], [-3.076, 5.327, -0.315], [-1.538, 2.664, -0.315], [0.0, 5.327, -0.315], [0.0, 0.0, -0.315], [1.538, 2.664, -0.315], [3.076, 5.327, -0.315], [-6.152, 3.552, 0.315], [3.076, 3.552, 0.315], [-3.076, 3.552, 0.315], [-1.538, 6.215, 0.315], [-1.538, 0.888, 0.315], [0.0, 3.552, 0.315], [1.538, 6.215, 0.315], [-6.152, 3.552, 2.203], [3.076, 3.552, 2.203], [-3.076, 3.552, 2.203], [-1.538, 6.215, 2.203], [-1.538, 0.888, 2.203], [0.0, 3.552, 2.203], [1.538, 6.215, 2.203], [0.0, 1.776, 2.826], [1.538, 4.44, 2.826], [-4.614, 4.44, 2.826], [4.614, 4.44, 2.826], [-3.076, 1.776, 2.826], [-1.538, 4.44, 2.826], [0.0, 7.103, 2.826], [-0.002, 1.776, 4.72], [1.539, 4.441, 4.719], [-4.613, 4.439, 4.72], [4.615, 4.439, 4.718], [-3.075, 1.777, 4.718], [-1.538, 4.44, 4.719], [-0.0, 7.103, 4.72], [-6.153, 3.55, 5.352], [3.078, 3.552, 5.351], [-3.074, 3.552, 5.355], [-1.538, 6.214, 5.36], [-1.541, 0.885, 5.353], [0.0, 3.554, 5.351], [1.539, 6.218, 5.354], [3.076, 3.554, 7.235], [-6.148, 3.552, 7.238], [0.0, 3.548, 7.236], [1.542, 6.223, 7.241], [-3.069, 3.545, 7.243], [-1.547, 0.884, 7.239], [-1.539, 6.216, 7.25], [1.542, 2.666, 7.842], [-3.076, 5.323, 7.868], [0.003, 5.332, 7.862], [-1.529, 2.652, 7.867], [-0.006, 0.002, 7.865], [3.067, 5.322, 7.874], [-4.61, 2.672, 7.866], [1.54, 2.665, 9.72], [-0.031, 0.061, 9.751], [-3.12, 5.288, 9.757], [0.066, 5.313, 9.744], [-1.512, 2.596, 9.771], [3.018, 5.332, 9.785], [-4.568, 2.715, 9.77], [-1.545, 6.221, 10.417], [-6.154, 3.592, 10.411], [0.037, 3.538, 10.409], [3.048, 3.532, 10.453], [-1.59, 0.848, 10.46], [-3.018, 3.523, 10.434], [1.538, 6.274, 10.443], [4.516, 4.383, 12.081], [-1.46, 4.386, 11.947], [-0.013, 7.216, 11.945], [-3.041, 1.702, 12.622], [1.583, 2.701, 12.517], [-0.797, 3.006, 14.036], [3.054, 4.67, 14.475], [-5.084, 3.086, 13.99], [-0.032, 0.493, 15.145], [0.388, 5.544, 15.151], [-2.937, 4.486, 15.221], [1.975, 2.865, 17.135], [-2.876, 1.363, 17.114], [-0.73, 3.07, 16.329], [-5.105, 2.86, 16.275], [4.378, 4.194, 16.41], [-0.348, 1.382, 18.787], [-5.937, 2.171, 18.888], [-0.931, 4.194, 18.879], [4.497, 4.147, 19.147], [1.75, 5.082, 19.035], [-3.758, 4.019, 18.87], [1.737, 2.55, 20.465], [-2.794, 1.79, 20.348]]}}], "notes_on_the_results": {"notes": ["the search could add or remove atoms at the chemical potentials given, as if from a reservoir, and the interface energy includes what that gained; had the two crystals been their only source, with pure elements left over, the same cells would give 1.83 J/m², or less if those elements reacted in turn"]}, "run_times": ["structure search with the learned potential PET-MAD (164 atoms): 804 s on 16 vCPUs (AMD EPYC).", "r²SCAN relaxation in our DFT code (164 atoms): 269 s on 16 vCPUs (AMD EPYC).", "r²SCAN single point in our DFT code (164 atoms): 481 s on 16 vCPUs (Intel Xeon)."]}